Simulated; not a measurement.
{"formula": "AgInAl4Te8", "space_group": "C2", "property": "effective masses", "method": {"name": "r²SCAN+rVV10 without spin–orbit coupling or phonons, as the bare bands' conductivity masses, averaged over each edge's carriers at 300 K", "program": "The DFT code and BoltzTraP2 26.3.1", "known_error": "In our tests against HSE06 with spin–orbit coupling, r²SCAN's mean masses were 8% off for the electrons of 12 semiconductors and 13% off for the holes of nine, which were mostly too light."}, "notes": ["A carrier's mass is the harmonic mean over directions.", "The distance to the next band is the least at one k-point, among the states within 0.1 eV of the edge.", "Spin–orbit coupling on its heavy atoms can change the masses markedly.", "Coordinates of k are in the reciprocal axes of the conventional cell.", "The remaining notes are on the crystal's structure and ground state.", "r²SCAN+rVV10 puts Cu's and Ag's filled d levels too high, so such a compound's gap is typically 0.6 to 1.1 eV too narrow, and can close.", "With spin–orbit coupling a gap in r²SCAN+rVV10 is usually too narrow, so it needn't be nearer the real one than the gap without."], "caution": "Some of these results are doubtful; see the notes after them.", "structure": {"cell": {"a": 8.695, "b": 11.82, "c": 8.694, "beta": 90.23}, "sites": [["Ag", "2a", 0, 0, 0], ["In", "2b", 0, 0.5066, 0.5], ["Al", "2a", 0, 0.5156, 0], ["Al", "2b", 0, 0.9905, 0.5], ["Al", "4c", 0.2397, 0.7537, 0.2458], ["Te", "4c", 0.007, 0.3678, 0.2355], ["Te", "4c", 0.0167, 0.8642, 0.7416], ["Te", "4c", 0.2315, 0.1399, 0.4889], ["Te", "4c", 0.2447, 0.6399, 0.9903]], "relaxed_in": "r²SCAN+rVV10", "starting_structure": "a calculated one from the Materials Project"}, "values": {"electron_mass_mₑ": 0.26, "electron_masses_by_direction_mₑ": {"at 2° from the normal to the bc plane": 0.21, "at 2° from c": 0.26, "along b": 0.33}, "electron_density_of_states_mass_mₑ": 0.34, "effective_density_of_conduction_states_at_300_K_per_cm3": 5e+18, "conduction_bottom_at": "zone-boundary point k = (0, 1, 0)", "distance_to_the_next_conduction_band_eV": 1.04, "hole_mass_mₑ": 0.91, "hole_masses_by_direction_mₑ": {"at 4° from the normal to the bc plane": 0.48, "along b": 1.1, "at 4° from c": 3.1}, "hole_density_of_states_mass_mₑ": 1.3, "effective_density_of_valence_states_at_300_K_per_cm3": 3.6e+19, "valence_top_at": "Γ", "distance_to_the_next_valence_band_eV": 0.04}, "ground_state": {"method": "r²SCAN+rVV10", "program": "dft", "energy_above_hull_meV_per_atom": 0, "magnetic_order": "none"}, "notes_on_the_results": {"notes": ["HSE06 puts the conduction bottom at Γ, so the electrons' masses may differ from these."]}, "run_times": {"this_property": ["r²SCAN+rVV10 single point with band energies, 6 runs (14 atoms, 63 k-points): from 24 s (bands at 44 k-points) to 80 s (bands at 320 k-points) on 16 vCPUs (AMD EPYC), summing to 5.9 min.", "BoltzTraP2, band interpolation and Boltzmann transport (14 atoms, 4 bands, 820 irreducible k-points): 19 s on 4 vCPUs (Intel Xeon).", "Together these used 95 vCPU-minutes."]}}